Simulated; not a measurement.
{"formula": "LiCaGaN2", "space_group": "P2_1/c", "property": "Bader charges", "method": {"name": "r²SCAN, with Bader's analysis of the density", "program": "our DFT code", "known_error": "In our tests on over 100 crystals, our DFT code's and VASP's mean charges of an element differed by 0.01 e in the median, and by about 0.3 e at most, in perchlorates, where our DFT code's match a calculation with all the electrons."}, "notes": ["A Bader charge is not an oxidation state: in a salt it's usually smaller, and in an alloy it also counts how the atoms share the space.", "Our own script averages the atoms' charges, and gives any maximum of the density on a bond between two like atoms of a non-metal or metalloid to those atoms.", "The remaining notes are on the crystal's structure and ground state.", "The gap in r²SCAN is typically 20 to 30% too narrow, by our tests."], "values": {"mean_charges_e": {"Li": 0.86, "Ca": 1.45, "Ga": 1.43, "N": -1.87}, "mean_basin_volumes_Å3": {"Li": 3.0, "Ca": 11.8, "Ga": 10.2, "N": 16.8}}, "structure": {"cell": {"a": 5.77, "b": 6.909, "c": 5.876, "beta": 90.04}, "sites": [["Li", "4e", 0.1317, 0.105, 0.0895], ["Ca", "4e", 0.4778, 0.1269, 0.7573], ["Ga", "4e", 0.1237, 0.6402, 0.0786], ["N", "4e", 0.2209, 0.1111, 0.4299], ["N", "4e", 0.2392, 0.638, 0.402]], "relaxed_in": "r²SCAN", "starting_structure": "a calculated one from the Materials Project"}, "ground_state": {"method": "r²SCAN", "program": "our DFT code", "energy_above_hull_meV_per_atom": 0, "magnetic_order": "none"}, "run_times": {"this_property": ["Our DFT code, r²SCAN single point with Bader charges (20 atoms, 160 k-points): 13 s on 16 vCPUs (AMD EPYC)."]}}